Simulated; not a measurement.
{"material": "Hf0.5Zr0.5O2 with Sc on 12.5% of the cation sites and compensating vacancies on 3.12% of the O sites, as a (111) film at +2% biaxial strain", "wanted": "its permittivity, stiffness and piezoelectric constants", "series": ["Hf0.5Zr0.5O2 with 2n Sc on cation sites and n anion vacancies, in a cell of 32 formula units, as a (111) film at +2% strain: the number n changes", "Hf0.5Zr0.5O2 with 4 X on cation sites and 2 anion vacancies, in a cell of 32 formula units, as a (111) film at +2% strain: the element X changes", "Hf0.5Zr0.5O2 with 4 Sc on cation sites and 2 anion vacancies, in a cell of 32 formula units, as a (111) film: the strain changes", "Fluorite oxides with 4 Sc on cation sites and 2 anion vacancies, in a cell of 32 formula units, as a (111) film at +2% strain: the host changes"], "method": "Plane-wave PAW DFT in our DFT code, at 0 K, in a neutral periodic cell of 32 formula units, Hf14Zr14Sc4O62, with a smooth cutoff centred at 570 eV (510 in HSE06). Structures were searched with the learned potential PET-MAD, and relaxed on the forces of r²SCAN+rVV10. The cations are in one fixed quasi-random arrangement. Vacancies and guest anions are on the lowest sites that a search of each stress-free phase found. The search for the tetragonal phase leans against forms in which Hf and Zr lose their eighth bond, so such a form can lie lower. The film is a bulk cell with no surfaces, whose plane is held at this strain from the same composition's stress-free polar phase (positive is tensile). It can stretch and shear out of that plane. The other phases are clamped to that plane, each in the lowest of the orientations that fit it best. One that wasn't found may last in an orientation that fits less well. Values in r²SCAN, PBEsol and LDA are each relaxed again in that functional, on its own lattice. Gaps are between the last filled and the first empty level on four k-points that include Γ, after a search for lower electronic states, and HSE06's are on the r²SCAN+rVV10 structures. Optical permittivities and Born charges are by perturbation theory, on k-points that our DFT code refines. The ions' harmonic response, the stiffness and the Berry phases are by finite differences on the k-point (¼, ¼, ¼).", "definitions": "Permittivities are relative and at fixed strain, stiffnesses are at fixed field, and piezoelectric constants are the proper ones. All are those of one domain, with no part from moving walls, hopping defects or a change of phase. Axes 1, 2 and 3 are x, y and z, which lie along or near each cell's a, b and c. In the polar phase a is the long axis, and c points along the polarisation as counted from the fluorite structure. The tetragonal phase has a cell like the fluorite's, and its fourfold axis is that of its largest shift, which is usually a. d33f is along the normal of the film, with the plane across it clamped. A mean is a third of the trace. Stiffnesses are the slopes of the stress in the strained state, and C13 is that of σ3. The effective polar frequency is that at which one vibration with all the Born charges' strength would give the ions' part of the permittivity. The shifts are means along axis 3, for a field or a strain along it, and linearity is tested only there. Coordinations are Hoppe's effective ones.", "known_errors": ["Mean errors of r²SCAN+rVV10 against measurements at room temperature, with marks that were set beforehand: monoclinic and polar fluorites' static permittivity, 17% on 4 values (mark 25%); bulk yttria-stabilised zirconia's static permittivity, 21% on 4 values (mark 20%) and 44% on 1 change with doping, which misses; doped tetragonal and cubic films' static permittivity, 41% on 6 values (mark 25%), which misses; yttria-stabilised zirconia's optical permittivity, 9% on 1 value (mark 10%).", "For HfO2 and its alloys alone, the sizes were off by these amounts: static permittivity −31 to +145% (8 values).", "For ZrO2 and its alloys alone, the sizes were off by these amounts: static permittivity −11 to +27% (6 values); optical permittivity +9% (1 value).", "Laboratories differ by up to about half on these permittivities. Stiffnesses, piezoelectric constants, strained films and uncompensated vacancies weren't checked against measurements.", "Against denser k-meshes, in one or two doped cells, the semilocal permittivities, stiffnesses and e33 moved by 0.2% at most, and the shears' e by under 2%, but the one k-point splits tetragonal HfO2's two equal principal values by up to 6%.", "In 16 polar cells VASP, along our DFT code's patterns of shifts, differed on average by 2.9% in the ions' part of ε33, 3.7% in e33 and 0.6% in C33.", "In 3 doped hafnias, the standard deviation between two or three quasi-random arrangements was 0 to 2% in the monoclinic phase's mean static permittivity, 1 to 5% in the polar one's, 18 to 39% in the tetragonal one's and 7 to 43% in e33.", "In 5 doped zirconias, the standard deviation between two or three quasi-random arrangements was 0 to 1% in the monoclinic phase's mean static permittivity, 1 to 10% in the polar one's, 2 to 7% in the tetragonal one's and 3 to 32% in e33."], "doubts": ["Some of these results are doubtful; see the notes after them."], "phases": {"polar orthorhombic (Pca2₁)": {"mean_static_permittivity": {"r²SCAN+rVV10": 33.4, "r²SCAN": 31.7, "PBEsol": 33.9}, "static_permittivity_normal_to_the_film": {"r²SCAN+rVV10": 29.2, "r²SCAN": 28.1, "PBEsol": 30.1}, "static_permittivity_11_22_33": {"r²SCAN+rVV10": [21.0, 29.6, 49.4], "r²SCAN": [21.2, 30.5, 43.3], "PBEsol": [22.4, 31.7, 47.5]}, "mean_optical_permittivity": {"r²SCAN+rVV10": 4.79, "r²SCAN": 4.76, "PBEsol": 5.21}, "e33_C_per_m2": {"r²SCAN+rVV10": -0.23, "r²SCAN": -1.24, "PBEsol": -0.55}, "e31_C_per_m2": {"r²SCAN+rVV10": -0.26, "r²SCAN": -1.98, "PBEsol": -0.71}, "e32_C_per_m2": {"r²SCAN+rVV10": -2.06, "r²SCAN": -2.2, "PBEsol": -2.01}, "e15_C_per_m2": {"r²SCAN+rVV10": -0.1, "r²SCAN": -0.22, "PBEsol": -0.12}, "e24_C_per_m2": {"r²SCAN+rVV10": 0.54, "r²SCAN": 0.46, "PBEsol": 0.61}, "d33f_pm_per_V": {"r²SCAN+rVV10": 8.93, "r²SCAN": 4.97, "PBEsol": 8.03}, "C11_C22_C33_GPa": {"r²SCAN+rVV10": [266, 374, 377], "r²SCAN": [234, 360, 359], "PBEsol": [255, 355, 356]}, "C23_C13_C12_GPa": {"r²SCAN+rVV10": [114, 67, 101], "r²SCAN": [102, 49, 80], "PBEsol": [108, 65, 95]}, "C44_C55_C66_GPa": {"r²SCAN+rVV10": [40, 24, 54], "r²SCAN": [36, 24, 50], "PBEsol": [37, 23, 50]}, "gap_eV": {"r²SCAN+rVV10": 4.1, "r²SCAN": 4.12, "PBEsol": 3.67, "HSE06": 5.24}, "lattice_constants_A": {"r²SCAN+rVV10": [5.255, 5.087, 5.113], "r²SCAN": [5.277, 5.096, 5.125], "PBEsol": [5.246, 5.079, 5.106]}, "no_value": {"LDA": "It distorted past our own limits for counting it as that phase, or changed its variant. It ended 0.29 Å rms from the pure polar phase, with 3 atoms over 0.7 Å from its sites, and 45% of the way to the tetragonal phase."}, "what_explains_them_in_r²SCAN+rVV10": {"angles_deg": [91.5, 91.5, 91.4], "volume_per_cation_site_A3": 34.13, "density_g_per_cm3": 7.523, "by_element": {"Sc": {"coordination": 5.9, "bond_A": 2.138, "bader_charge_e": 2.12, "mean_born_charge_e": 3.93, "shift_against_O_pm_per_MV_per_cm": 2.99, "shift_against_O_pm_per_percent_of_strain": -0.16}, "Hf": {"coordination": 6.5, "bond_A": 2.131, "bader_charge_e": 2.73, "mean_born_charge_e": 5.18, "shift_against_O_pm_per_MV_per_cm": 1.92, "shift_against_O_pm_per_percent_of_strain": -0.47}, "Zr": {"coordination": 6.4, "bond_A": 2.146, "bader_charge_e": 2.69, "mean_born_charge_e": 5.28, "shift_against_O_pm_per_MV_per_cm": 2.41, "shift_against_O_pm_per_percent_of_strain": -0.11}, "O": {"coordination": 3.3, "bond_A": 2.14, "bader_charge_e": -1.36, "mean_born_charge_e": -2.62}}, "mean_stress_in_the_plane_GPa": 5.7, "anions'_mean_polar_shift_A": 0.185, "vacancies'_and_guest_anions'_sites": [{"what": "anion vacancy", "bonded_sites": ["Hf", "Sc", "Zr"], "nearest_dopant_A": 2.1, "nearest_vacancy_A": 5.9}, {"what": "anion vacancy", "bonded_sites": ["Sc", "Zr", "Zr"], "nearest_dopant_A": 2.2, "nearest_vacancy_A": 5.9}], "effective_polar_frequency_per_cm": 239, "ions'_part_of_the_permittivity_33": {"linear": 44.6, "between fields of ±1 MV/cm": 48.4}, "with_the_ions_clamped": {"e33_C_per_m2": 0.45, "C33_GPa": 427}, "ions'_part_of_e33_C_per_m2": {"linear": -0.68, "between strains of ±0.5%": -0.69}}}, "tetragonal (P4₂/nmc)": {"orientation": "It has its fourfold axis at about 55° to the film's normal.", "mean_static_permittivity": {"r²SCAN+rVV10": 31.1, "r²SCAN": 30.0, "PBEsol": 32.0, "LDA": 29.0}, "static_permittivity_normal_to_the_film": {"r²SCAN+rVV10": 26.7, "r²SCAN": 26.3, "PBEsol": 27.2, "LDA": 25.2}, "static_permittivity's_principal_values": {"r²SCAN+rVV10": [21.6, 30.2, 41.4], "r²SCAN": [21.7, 30.6, 37.7], "PBEsol": [22.8, 31.7, 41.4], "LDA": [22.0, 29.6, 35.2]}, "mean_optical_permittivity": {"r²SCAN+rVV10": 4.8, "r²SCAN": 4.77, "PBEsol": 5.21, "LDA": 5.23}, "gap_eV": {"r²SCAN+rVV10": 4.5, "r²SCAN": 4.48, "PBEsol": 4.0, "LDA": 3.99, "HSE06": 5.66}, "lattice_constants_A": {"r²SCAN+rVV10": [5.177, 5.098, 5.11], "r²SCAN": [5.195, 5.112, 5.122], "PBEsol": [5.163, 5.091, 5.107], "LDA": [5.109, 5.049, 5.064]}, "share_of_Hf_and_Zr_with_eight_bonds_of_those_that_vacancies_allow": {"r²SCAN+rVV10": 0.38, "r²SCAN": 0.33, "PBEsol": 0.38, "LDA": 0.43}, "what_explains_them_in_r²SCAN+rVV10": {"angles_deg": [91.4, 92.5, 92.1], "volume_per_cation_site_A3": 33.65, "density_g_per_cm3": 7.629, "by_element": {"Sc": {"coordination": 6.1, "bond_A": 2.135, "bader_charge_e": 2.12, "mean_born_charge_e": 3.88, "shift_against_O_pm_per_MV_per_cm": 1.16}, "Hf": {"coordination": 6.7, "bond_A": 2.136, "bader_charge_e": 2.73, "mean_born_charge_e": 5.19, "shift_against_O_pm_per_MV_per_cm": 0.97}, "Zr": {"coordination": 6.4, "bond_A": 2.144, "bader_charge_e": 2.69, "mean_born_charge_e": 5.3, "shift_against_O_pm_per_MV_per_cm": 1.22}, "O": {"coordination": 3.4, "bond_A": 2.142, "bader_charge_e": -1.36, "mean_born_charge_e": -2.62}}, "mean_stress_in_the_plane_GPa": 2.8, "anions'_mean_tetragonal_shift_along_a_b_c_A": [0.25, 0.03, 0.0], "vacancies'_and_guest_anions'_sites": [{"what": "anion vacancy", "bonded_sites": ["Hf", "Hf", "Sc", "Zr"], "nearest_dopant_A": 2.1, "nearest_vacancy_A": 5.7}, {"what": "anion vacancy", "bonded_sites": ["Hf", "Sc", "Sc", "Zr"], "nearest_dopant_A": 2.0, "nearest_vacancy_A": 5.7}], "effective_polar_frequency_per_cm": 250, "ions'_part_of_the_permittivity_33": {"linear": 26.8, "between fields of ±1 MV/cm": 27.0}}}, "monoclinic (P2₁/c)": {"orientation": "It has its long axis (when stress-free) at about 55° to the film's normal, its twofold axis at about 55° to the film's normal and the normal within its obtuse angle.", "mean_static_permittivity": {"r²SCAN+rVV10": 19.3, "r²SCAN": 19.6, "PBEsol": 20.1, "LDA": 19.2}, "static_permittivity_normal_to_the_film": {"r²SCAN+rVV10": 20.3, "r²SCAN": 20.6, "PBEsol": 21.1, "LDA": 20.1}, "static_permittivity's_principal_values": {"r²SCAN+rVV10": [16.9, 20.4, 20.5], "r²SCAN": [16.8, 20.8, 21.1], "PBEsol": [17.3, 21.4, 21.6], "LDA": [17.0, 20.2, 20.4]}, "mean_optical_permittivity": {"r²SCAN+rVV10": 4.77, "r²SCAN": 4.74, "PBEsol": 5.18, "LDA": 5.21}, "gap_eV": {"r²SCAN+rVV10": 3.97, "r²SCAN": 4.09, "PBEsol": 3.59, "LDA": 3.48, "HSE06": 5.12}, "lattice_constants_A": {"r²SCAN+rVV10": [5.111, 5.313, 4.973], "r²SCAN": [5.133, 5.322, 4.986], "PBEsol": [5.104, 5.309, 4.961], "LDA": [5.042, 5.275, 4.919]}, "what_explains_them_in_r²SCAN+rVV10": {"angles_deg": [90.4, 94.9, 90.4], "volume_per_cation_site_A3": 33.63, "density_g_per_cm3": 7.634, "by_element": {"Sc": {"coordination": 6.1, "bond_A": 2.122, "bader_charge_e": 2.11, "mean_born_charge_e": 3.89, "shift_against_O_pm_per_MV_per_cm": 0.55}, "Hf": {"coordination": 6.5, "bond_A": 2.116, "bader_charge_e": 2.71, "mean_born_charge_e": 5.14, "shift_against_O_pm_per_MV_per_cm": 0.54}, "Zr": {"coordination": 6.5, "bond_A": 2.134, "bader_charge_e": 2.67, "mean_born_charge_e": 5.21, "shift_against_O_pm_per_MV_per_cm": 0.58}, "O": {"coordination": 3.4, "bond_A": 2.123, "bader_charge_e": -1.35, "mean_born_charge_e": -2.59}}, "mean_stress_in_the_plane_GPa": -1.9, "vacancies'_and_guest_anions'_sites": [{"what": "anion vacancy", "bonded_sites": ["Hf", "Sc", "Zr"], "nearest_dopant_A": 2.0, "nearest_vacancy_A": 3.9}, {"what": "anion vacancy", "bonded_sites": ["Hf", "Hf", "Sc"], "nearest_dopant_A": 2.1, "nearest_vacancy_A": 3.9}], "effective_polar_frequency_per_cm": 339, "ions'_part_of_the_permittivity_33": {"linear": 14.9, "between fields of ±1 MV/cm": 14.9}}}}, "changes": {"from": "Hf0.5Zr0.5O2 with Sc on 12.5% of the cation sites and compensating vacancies on 3.12% of the O sites, as a (111) film at 0% biaxial strain", "the polar phase's static permittivity normal to the film": {"r²SCAN+rVV10": 1.5, "r²SCAN": 1.7, "PBEsol": 1.9, "methods_agree_on_the_sign": "yes", "note": "In at least one method the other case's polar cell is far from its pure phase."}, "the polar phase's e33, in C/m²": {"r²SCAN+rVV10": -0.15, "r²SCAN": -0.87, "PBEsol": -0.24, "methods_agree_on_the_sign": "yes", "note": "In at least one method the other case's polar cell is far from its pure phase."}, "the polar phase's d33 with its plane clamped, in pm/V": {"r²SCAN+rVV10": 7.19, "r²SCAN": 4.21, "PBEsol": 6.66, "methods_agree_on_the_sign": "yes", "note": "In at least one method the other case's polar cell is far from its pure phase."}, "the tetragonal phase's static permittivity normal to the film, with its fourfold axis at about 55° to the film's normal": {"r²SCAN+rVV10": -11.3, "r²SCAN": -19.9, "PBEsol": -11.6, "LDA": -11.4, "methods_agree_on_the_sign": "yes"}}, "r²SCAN+rVV10_structure_of_the_polar_phase": {"cell_A": [[10.507, -0.118, -0.146], [-0.133, 10.171, -0.146], [-0.133, -0.118, 10.224]], "fractional_positions": {"Sc": "0.9805 0.9929 0.9994; 0.7758 0.4848 0.7254; 0.4905 0.4898 0.5041; 0.5085 0.2702 0.2691", "Hf": "0.9848 0.9879 0.5081; 0.0166 0.7612 0.2533; 0.9895 0.4916 0.4931; 0.0147 0.2576 0.7510; 0.7356 0.7538 0.5038; 0.7381 0.2565 0.5000; 0.4868 0.7440 0.7245; 0.5104 0.7536 0.2508; 0.4866 0.4847 0.0074; 0.5093 0.2633 0.7492; 0.2747 0.9987 0.2463; 0.2328 0.7585 0.0060; 0.2337 0.7621 0.5002; 0.2373 0.2577 0.0086", "Zr": "0.0124 0.7557 0.7519; 0.9848 0.4982 0.9970; 0.0119 0.2484 0.2425; 0.7576 0.9949 0.7503; 0.7680 0.9967 0.2614; 0.7408 0.7656 0.0160; 0.7626 0.4906 0.2521; 0.7551 0.2614 0.9941; 0.4864 0.9747 0.9767; 0.4875 0.9970 0.4984; 0.2564 0.0023 0.7485; 0.2673 0.4931 0.7568; 0.2668 0.4936 0.2544; 0.2363 0.2592 0.4994", "O": "0.8475 0.8669 0.8794; 0.8819 0.8580 0.6316; 0.8643 0.8560 0.3821; 0.8846 0.8603 0.1327; 0.9069 0.6096 0.8336; 0.8315 0.5933 0.5657; 0.9325 0.5931 0.3218; 0.8137 0.5924 0.0742; 0.8655 0.3599 0.8659; 0.8932 0.3588 0.6187; 0.8609 0.3553 0.3706; 0.8947 0.3687 0.1211; 0.9148 0.1085 0.8366; 0.8227 0.0937 0.5842; 0.9330 0.0955 0.3440; 0.8279 0.1144 0.1065; 0.6001 0.8318 0.8739; 0.6293 0.8826 0.6260; 0.6121 0.8862 0.3763; 0.6363 0.9095 0.1189; 0.5982 0.6352 0.6099; 0.6806 0.6566 0.3291; 0.5772 0.6482 0.0865; 0.6135 0.3849 0.8797; 0.6403 0.3735 0.6291; 0.6187 0.3973 0.3823; 0.6377 0.3590 0.1264; 0.6556 0.1110 0.8886; 0.5839 0.1408 0.6049; 0.6716 0.1495 0.3375; 0.3511 0.8601 0.8686; 0.3802 0.8697 0.6174; 0.3602 0.8602 0.3679; 0.3912 0.8561 0.1173; 0.4401 0.5915 0.8407; 0.3383 0.6200 0.6041; 0.4303 0.6025 0.3397; 0.3223 0.5969 0.0817; 0.3617 0.3566 0.8809; 0.3881 0.3634 0.6325; 0.3625 0.3651 0.3825; 0.3881 0.3614 0.1323; 0.4263 0.0938 0.8239; 0.3226 0.1020 0.5795; 0.4303 0.1010 0.3374; 0.3489 0.1006 0.0778; 0.1051 0.8910 0.8779; 0.1323 0.8909 0.6259; 0.1130 0.8932 0.3816; 0.1426 0.8895 0.1319; 0.1739 0.6512 0.8346; 0.0781 0.6543 0.5790; 0.1784 0.6551 0.3317; 0.0690 0.6601 0.0801; 0.1128 0.3941 0.8746; 0.1404 0.3961 0.6225; 0.1113 0.3878 0.3716; 0.1399 0.3927 0.1232; 0.1763 0.1594 0.8323; 0.0750 0.1522 0.5860; 0.1822 0.1552 0.3227; 0.0819 0.1510 0.0778"}}, "notes_on_the_results": {"doubts": ["In every method the polar cell lies 32 to 33% of the way from the pure phase to the tetragonal phase, so its piezoelectric constants can be far from an undistorted one's.", "The methods disagree widely on the polar phase's e33, in C/m²: from -1.24 to -0.23.", "In every method the tetragonal cell has distorted with the cell's own period, and only 33 to 43% of the Hf and Zr that could have eight bonds keep them. That can halve its permittivity."]}, "run_times": ["one phase's search with PET-MAD, and its r²SCAN+rVV10 relaxations in our DFT code, 3 runs (94 atoms): 1,087 to 1,525 s each on 4 vCPUs (AMD EPYC).", "one phase's search with PET-MAD, and its r²SCAN+rVV10 relaxations in our DFT code, 3 runs (94 atoms): 1,831 to 2,812 s each on 8 vCPUs (AMD EPYC).", "one phase's r²SCAN+rVV10 relaxations in our DFT code as a clamped film, with starts and steps from PET-MAD, 3 runs (94 atoms): 296 to 545 s each on 8 vCPUs (AMD EPYC, Intel Xeon).", "r²SCAN+rVV10 relaxations and responses to fields and strains, for 3 phases, in our DFT code (94 atoms): 6,229 s on 16 vCPUs (Intel Xeon).", "the phases relaxed again in r²SCAN, in our DFT code, with steps from PET-MAD (94 atoms): 377 s on 8 vCPUs (AMD EPYC).", "r²SCAN relaxations and responses to fields and strains, for 3 phases, in our DFT code (94 atoms): 3,458 s on 16 vCPUs (Intel Xeon).", "the phases relaxed again in PBEsol, in our DFT code, with steps from PET-MAD (94 atoms): 204 s on 8 vCPUs (Intel Xeon).", "PBEsol relaxations and responses to fields and strains, for 3 phases, in our DFT code (94 atoms): 2,073 s on 16 vCPUs (Intel Xeon).", "the phases relaxed again in LDA, in our DFT code, with steps from PET-MAD (94 atoms): 517 s on 8 vCPUs (Intel Xeon).", "LDA relaxations and responses to fields and strains, for 3 phases, in our DFT code (94 atoms): 993 s on 16 vCPUs (AMD EPYC).", "HSE06 single points in our DFT code, with a search for lower electronic states (94 atoms): 29 s on one H100."]}